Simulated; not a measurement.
{"formula": "Nb3MnGa2C2", "space_group": "P3m1", "property": "magnetic ground state among collinear orders", "method": {"name": "r²SCAN", "program": "dft", "known_error": "On metals of V to Ni other than oxides and halides in our tests, it told rightly whether a magnet has a net moment or is an antiferromagnet in 82 of 96, made strong magnets' net moments 14% too large on average, and gave moments to 13 of 22 that have no magnetic order. Its competing phases and elements may have used any of our builds. Put on one zero, their energies agreed within 0.13 meV per atom in nine of ten, but about one magnetic run in fifty ended in another state."}, "notes": ["The moments are spins alone, and a site's is that within a sphere whose radius is about 0.4 of its atom's shortest bond.", "A label such as Nb1 counts that element's sites, in the structure's order.", "Moments that are too large can reverse the polarisation's sign, as they do in iron.", "In our tests r²SCAN made most magnetic metals' net moments too large, a few by over half. A weak moment can be several times too large, and even a large one may not be real."], "caution": "Some of these results are doubtful; see the notes after them.", "structure": {"cell": {"a": 3.113, "c": 13.231}, "sites": [["Nb", "1a", 0, 0, 0], ["Nb", "1a", 0, 0, 0.3306], ["Nb", "1b", "1/3", "2/3", 0.5173], ["Mn", "1b", "1/3", "2/3", 0.8308], ["Ga", "1a", 0, 0, 0.6809], ["Ga", "1b", "1/3", "2/3", 0.1657], ["C", "1c", "2/3", "1/3", 0.4239], ["C", "1c", "2/3", "1/3", 0.9098]], "relaxed_in": "r²SCAN", "starting_structure": "a calculated one from the Open Quantum Materials Database"}, "values": {"magnetic_order": "ferromagnetic", "kind_of_order_is_decided_in_this_method": false, "net_moment_μB_per_formula_unit": 2.99, "magnetisation_T": 0.31, "site_moments_μB": {"Nb1": 0.03, "Mn": 2.91, "Ga1": -0.07, "C2": -0.13}, "spin_polarisation_at_fermi_level_percent": -23, "list_of_orders": [{"order": "parallel spins", "energy_meV_per_magnetic_atom": 0}, {"order": "spins opposed in none of the Mn–Mn pairs at 3.11 Å, none at 5.39 Å and all at 13.23 Å", "energy_meV_per_magnetic_atom": 7.2}, {"order": "spins opposed in 1/3 of the Mn–Mn pairs at 3.11 Å, 2/3 at 5.39 Å and none at 13.23 Å", "energy_meV_per_magnetic_atom": 130}, {"order": "spins opposed in 2/3 of the Mn–Mn pairs at 3.11 Å, 2/3 at 5.39 Å and none at 13.23 Å", "energy_meV_per_magnetic_atom": 231}]}, "ground_state": {"method": "r²SCAN", "program": "dft", "energy_above_hull_meV_per_atom": 72}, "notes_on_the_results": {"notes": ["By their coarse meshes of k-points, the list's energies can be several meV off.", "The polarisation is averaged over about 0.1 eV, and is negative since it favours the minority spin.", "The magnetic order is undecided, since the lowest states are too close to rank with confidence. One of them has opposed spins and no net moment, and the values are for another.", "This is the lowest state found from seven collinear starts. The list's distances and energies, per Mn, are from rougher runs with fewer k-points, on the structure relaxed from parallel spins. With the two compared states relaxed and with the full k-points, the best other state lies 1.0 meV per Mn higher. The list leaves out further states, from +232 up."]}}